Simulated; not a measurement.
{"formula": "Fe2Pt3Cu2", "space_group": "Cmmm", "property": "Bader charges", "method": {"name": "r²SCAN, with Bader's analysis of the density", "program": "our DFT code", "known_error": "In our tests on over 100 crystals, our DFT code's and VASP's mean charges of an element differed by 0.01 e in the median, and by about 0.3 e at most, in perchlorates, where our DFT code's match a calculation with all the electrons."}, "notes": ["Sites are numbered by element in the order of the structure's list, and are given only where an element's atoms differ by 0.05 e or more.", "A Bader charge is not an oxidation state: in a salt it's usually smaller, and in an alloy it also counts how the atoms share the space.", "Our own script averages the atoms' charges, and gives any maximum of the density on a bond between two like atoms of a non-metal or metalloid to those atoms.", "Electrons between the atoms, as in an electride, count as an atom's unless the density has a maximum there.", "The values leave out spin–orbit coupling.", "The remaining notes are on the crystal's structure and ground state.", "r²SCAN puts the magnetic metals Cr, Fe and Co too low in energy beside many of their compounds, so one that has been made can seem unstable, most of all where that element is among its competing phases.", "r²SCAN can give a metal moments that are too large, or that the real one lacks, and can choose the wrong order."], "structure": {"cell": {"a": 3.883, "b": 17.946, "c": 2.715}, "sites": [["Fe", "4i", 0, 0.0726, 0], ["Pt", "2c", 0.5, 0, 0.5], ["Pt", "4j", 0, 0.3495, 0.5], ["Cu", "4i", 0, 0.2138, 0]], "relaxed_in": "r²SCAN", "starting_structure": "a calculated one from the Alexandria database"}, "values": {"mean_charges_e": {"Fe": 0.76, "Pt": -0.66, "Cu": 0.22}, "charges_of_unlike_sites_e": {"Pt1": -0.72, "Pt2": -0.63}, "mean_basin_volumes_Å3": {"Fe": 10.3, "Pt": 17.6, "Cu": 10.6}}, "ground_state": {"method": "r²SCAN", "program": "our DFT code", "energy_above_hull_meV_per_atom": 90, "magnetic_order": "ferromagnetic"}, "run_times": {"this_property": ["Our DFT code, r²SCAN single point with Bader charges (7 atoms, 960 k-points, spin-polarised): 59 s on 16 vCPUs (Intel Xeon)."]}}